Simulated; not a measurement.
{"formula": "NaLiHSiB3O8", "space_group": "P2_1/c", "property": "Bader charges", "method": {"name": "r²SCAN, with Bader's analysis of the density", "program": "our DFT code", "known_error": "In our tests on over 100 crystals, our DFT code's and VASP's mean charges of an element differed by 0.01 e in the median, and by about 0.3 e at most, in perchlorates, where our DFT code's match a calculation with all the electrons."}, "notes": ["Sites are numbered by element in the order of the structure's list, and are given only where an element's atoms differ by 0.05 e or more.", "A Bader charge is not an oxidation state: in a salt it's usually smaller, and in an alloy it also counts how the atoms share the space.", "Our own script averages the atoms' charges, and gives any maximum of the density on a bond between two like atoms of a non-metal or metalloid to those atoms.", "The remaining notes are on the crystal's structure and ground state.", "The gap in r²SCAN is typically 20 to 30% too narrow, by our tests."], "structure": {"cell": {"a": 6.743, "b": 13.808, "c": 7.671, "beta": 124.17}, "sites": [["Na", "4e", 0.028, 0.0081, 0.2451], ["Li", "4e", 0.4587, 0.1994, 0.1296], ["H", "4e", 0.3108, 0.6146, 0.0522], ["Si", "4e", 0.0429, 0.7477, 0.706], ["B", "4e", 0.233, 0.1514, 0.6864], ["B", "4e", 0.3181, 0.6502, 0.5813], ["B", "4e", 0.464, 0.0055, 0.7155], ["O", "4e", 0.029, 0.1536, 0.7101], ["O", "4e", 0.1239, 0.6581, 0.3581], ["O", "4e", 0.1868, 0.222, 0.5235], ["O", "4e", 0.248, 0.0513, 0.6206], ["O", "4e", 0.2743, 0.7159, 0.7069], ["O", "4e", 0.3184, 0.5467, 0.644], ["O", "4e", 0.4537, 0.1734, 0.8844], ["O", "4e", 0.4679, 0.591, 0.1645]], "relaxed_in": "r²SCAN", "starting_structure": "a measured one from the Crystallography Open Database"}, "values": {"mean_charges_e": {"Na": 0.9, "Li": 0.9, "H": 0.61, "Si": 3.33, "B": 2.44, "O": -1.63}, "charges_of_unlike_sites_e": {"O1": -1.66, "O2": -1.67, "O3": -1.67, "O4": -1.64, "O5": -1.67, "O6": -1.64, "O7": -1.66, "O8": -1.45}, "mean_basin_volumes_Å3": {"Na": 9.1, "Li": 3.0, "H": 2.1, "Si": 2.8, "B": 1.3, "O": 15.8}}, "ground_state": {"method": "r²SCAN", "program": "our DFT code", "energy_above_hull_meV_per_atom": 0, "magnetic_order": "none"}, "run_times": {"this_property": ["Our DFT code, r²SCAN single point with Bader charges (60 atoms, 90 k-points): 51 s on 16 vCPUs (AMD EPYC)."]}}